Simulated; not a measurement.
{"formula": "Ti4In5Al", "space_group": "P4/m", "property": "relaxed structure and formation energy", "method": {"name": "r²SCAN", "program": "dft", "known_error": "On alloys and other crystals with few anions or none in our tests, it missed measured formation enthalpies by 0.05 eV per atom and volumes by 1.5% on average. Its competing phases and elements may have used any of our builds. Put on one zero, their energies agreed within 0.13 meV per atom in nine of ten, but about one magnetic run in fifty ended in another state."}, "notes": ["A learned potential took the relaxation's first steps, and DFT finished it. No distortion of lower symmetry was looked for, except any that an order of spins or orbitals brings, so the crystal may be unstable against one.", "The hull is built from a list of measured and predicted phases of these elements, in the same method. Most of those were relaxed by a learned potential and then loosely by DFT, which in a few left the potential's cell as it was.", "In our tests the cohesive energies of 22 transition metals missed by 0.4 eV per atom on average, and a compound carries its elements' errors in proportion.", "The states at the Fermi level are averaged over about 0.1 eV.", "A label such as In1 counts that element's sites, in the structure's order.", "The formation energy is relative to ω-Ti (lower in r²SCAN than its usual form), tetragonal In and fcc Al.", "Our list of phases has no other structure of this formula, so none was compared."], "caution": "Some of these results are doubtful; see the notes after them.", "values": {"formation_energy_eV_per_atom": -0.229, "energy_above_hull_meV_per_atom": 65, "cohesive_energy_eV_per_atom": 3.66, "band_gap_eV": 0.0, "states_at_fermi_level_per_eV_per_atom": 0.52, "unenhanced_sommerfeld_coefficient_mJ_per_K2_per_mol_of_atoms": 1.23, "density_g_per_cm3": 6.87, "volume_Å3_per_atom": 19.16, "magnetic_order": "antiferromagnetic", "kind_of_order_is_decided_in_this_method": false, "net_moment_μB_per_formula_unit": 0.0, "dimensions_of_bonding": 3, "is_polar": false, "nearest_neighbours_Å": {"In–Al": 2.85, "Ti–In": 2.91}, "neighbours": {"Ti": "7 In at 2.91 to 3.08 Å, 3 Ti (2 at 2.95 and 1 at 3.18 Å) and 2 Al at 3.00 Å [cuboctahedron]", "In1": "4 Ti at 2.93 Å and 8 In at 3.12 Å [cuboctahedron]", "In2": "1 Al at 2.85 Å, 5 In (1 at 2.85, 2 at 3.12 and 2 at 3.19 Å) and 6 Ti (2 at 2.91, 2 at 2.99 and 2 at 3.08 Å) [cuboctahedron]", "Al": "4 In at 2.85 Å and 8 Ti at 3.00 Å [cuboctahedron]"}, "lowest_mixture_of_other_formulas": [{"formula": "Ti2In5", "space_group": "P4/mbm", "share_of_atoms": 0.467, "formation_energy_eV_per_atom": -0.251, "structure_is_from": "the Materials Project"}, {"formula": "Ti2InAl", "space_group": "P4/mmm", "share_of_atoms": 0.4, "formation_energy_eV_per_atom": -0.354, "structure_is_from": "OQMD"}, {"formula": "TiIn", "space_group": "P4/mmm", "share_of_atoms": 0.133, "formation_energy_eV_per_atom": -0.263, "structure_is_from": "the Materials Project"}], "energy_above_that_mixture_meV_per_atom": 65}, "structure": {"cell": {"a": 6.672, "c": 4.304}, "sites": [["Ti", "4j", 0.2088, 0.3856, 0], ["In", "1a", 0, 0, 0], ["In", "4k", 0.1136, 0.6812, 0.5], ["Al", "1d", 0.5, 0.5, 0.5]], "relaxed_in": "r²SCAN", "before_relaxation": {"source": "a calculated one from the Open Quantum Materials Database", "space_group": "P4/m", "cell": {"a": 6.693, "c": 4.289}, "sites": [["Ti", "4j", 0.2086, 0.3871, 0], ["In", "1a", 0, 0, 0], ["In", "4k", 0.1139, 0.6818, 0.5], ["Al", "1d", 0.5, 0.5, 0.5]]}}, "notes_on_the_results": {"notes": ["The magnetic order is undecided, since the lowest states are too close to rank with confidence. Only some starts reach its moments, and DFT often gives such a metal moments that the real one lacks, so this one's may not be real."]}, "run_times": {"relaxation_and_ground_state": ["The learned potential PET-MAD, first guess at the structure, which DFT may not use (10 atoms): 13 s on 4 vCPUs (AMD EPYC).", "r²SCAN single point, 9 runs (10 atoms): from 8 s (200 k-points, light settings) to 24 s (512 k-points) on 4 vCPUs, summing to 2.2 min.", "r²SCAN single point, 13 runs (spin-polarised): from 9 s (20 atoms, 96 k-points, light settings) to 18 s (20 atoms, 256 k-points) on 16 vCPUs, summing to 2.8 min.", "r²SCAN relaxation, 2 runs (10 atoms, 192 k-points, spin-polarised, 5 steps): 13 to 16 s each on 16 vCPUs.", "r²SCAN single point with band energies (20 atoms, 256 k-points, bands at 111 k-points, spin-polarised): 50 s on 16 vCPUs (AMD EPYC).", "Together these used 75 vCPU-minutes."]}}